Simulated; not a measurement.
{"formula": "Ba4TiN4", "space_group": "P-1", "property": "point defect", "of": {"defect": "interstitial Ti"}, "method": {"name": "r²SCAN supercell at one k-point, searched from several starting structures in PBEsol, corrected for its size, and set against HSE06's band edges", "program": "VASP 6.6.1, with our DFT code for the band edges and the permittivity, and pydefect 0.10.1 for the correction"}, "notes": ["Charges from +4 to 0 were calculated, in a supercell of 54 atoms whose images lie 10.7 Å apart. There, at one mean-value k-point, away from Γ, VASP relaxed 13 defect structures with PBEsol, and then, with r²SCAN, the best at each charge that the defect held. A relaxation stops, often at its first step in the second functional, once it is predicted to gain under 4 meV more in the first or 8 meV in the second, and that gain is counted. One that runs out of steps may have up to 50 meV left. The size correction (after Kumagai and Oba) uses a static permittivity of 21 to 31 by axis.", "Only its likeliest places were calculated, so a lower one may have been missed. Only the nearest neighbours are listed, so longer bonds may be left out.", "The remaining notes are on the crystal's structure and ground state.", "The gap in r²SCAN is typically 20 to 30% too narrow, by our tests."], "caution": "Some of these results are doubtful; see the notes after them.", "structure": {"cell": {"a": 6.716, "b": 6.79, "c": 9.646, "alpha": 72.2, "beta": 79.42, "gamma": 66}, "sites": [["Ba", "2i", 0.2114, 0.005, 0.0617], ["Ba", "2i", 0.2471, 0.7304, 0.4604], ["Ba", "2i", 0.2697, 0.0766, 0.6542], ["Ba", "2i", 0.2914, 0.5245, 0.8797], ["Ti", "2i", 0.2312, 0.3381, 0.2562], ["N", "2i", 0.035, 0.1746, 0.3177], ["N", "2i", 0.0755, 0.6388, 0.1373], ["N", "2i", 0.4004, 0.3141, 0.4113], ["N", "2i", 0.4591, 0.1807, 0.1267]], "relaxed_in": "r²SCAN", "starting_structure": "a calculated one from the Materials Project"}, "values": {"stable_charges": null, "transition_levels": null, "formation_energy_with_fermi_level_at_valence_band_top_eV": null, "formation_energy_with_fermi_level_in_mid_gap_eV": null}, "ground_state": {"method": "r²SCAN", "program": "our DFT code", "energy_above_hull_meV_per_atom": 44, "magnetic_order": "none"}, "notes_on_the_results": {"notes": ["The band edges are HSE06's, by our DFT code, 1.7 eV apart. Aligned by the mean electrostatic potential, HSE06's valence-band top lies 0.43 eV below r²SCAN's, and its conduction-band bottom 0.16 eV above r²SCAN's, whose gap is 1.09 eV with the supercell's settings. Unless it is said below, a deep level stays put while those edges move, so its depth changes by that edge's shift.", "The defect's levels aren't settled, since at a charge of +4, +3, +2 and +1 the whole cell rearranged. Started from the same rearrangement, the perfect supercell gains nothing that matters in PBEsol, so the rearrangement is the defect's own, and reaches too far for this cell.", "The study goes on without counting those runs of the defect, so none of the numbers below is settled. That leaves no calculated state at a charge of +4, +3, +2 and +1, though one there may be stable. It may lie far lower, so any formation energy below may be far too high, and any charge beyond those that were calculated is a guess. The states that are counted give no level in the gap. At a charge of 0 the electron has a wide orbital made of the band's own states, so that electron's energy is counted from the conduction-band bottom, and moves with it from r²SCAN to HSE06.", "At a charge of 0, it has 3 N at 1.92 Å, and one N atom has moved 1.5 Å towards it.", "Formation energy, not settled: 5.82 eV with the Fermi level in mid-gap (5.82 eV at the valence-band top and 5.82 eV at the conduction-band bottom), with a chemical potential, counted from the element at 0 K, of −4.39 eV for Ti, in equilibrium with solid Ba₁₂N₇ from our own calculations, solid BaN₂ from the Materials Project and solid Ba₅Ti₂N₆ from the Materials Project. By these energies the crystal can't form from N₂ at 1000 K and 1 bar (−1.03 eV for N), so, of the growths that its competing phases allow, the one that needs the least of that gas is taken, whether or not it is the best. These energies put the crystal 44 meV per atom above its competing phases of other formulas, so it is taken as level with them, which narrows the chemical potentials' range or fixes them.", "At a charge of +4 and +2 at least one starting structure didn't settle, or rearranged the whole cell, and is left out. Where Ti has a partly filled d or f shell, its levels are less sure, since r²SCAN misplaces such a shell. No run was made at a negative charge, since the search stops where PBEsol shows no level of the defect's own for more electrons, so such a state isn't ruled out.", "These further numbers aren't settled. States at a charge of +4, +3, +2 and +1 aren't counted, since the whole cell rearranged. If they are counted, then by r²SCAN's own states, at +4, +3, +2, +1 and 0, (+4/0) lies 0.21 eV below the conduction-band bottom, the uncounted state at a charge of +3 misses being stable by 0.73 eV, the uncounted state at a charge of +2 misses being stable by 0.40 eV and the uncounted state at a charge of +1 misses being stable by 0.38 eV. A carrier in a wide orbital is counted from its band edge there, and moves with it from r²SCAN to HSE06. The energy of so spread an electron depends on the cell. At its one k-point, the perfect crystal's lowest empty level lies 0.22 eV above the conduction-band bottom. The formation energy in mid-gap is then 3.32 eV, under the conditions of growth that favour the defect most."], "on_the_method": {"known_error": "This sort of defect wasn't checked systematically, but donors' levels deeper than 0.1 eV were 0.4 eV from measured ones on average, and anion vacancies' 0.6 eV; formation energies were 0.5 eV off for Schottky and Frenkel pairs, nearly all in halides, and a like calculation of neutral oxygen vacancies was 0.8 eV off."}}, "run_times": {"this_property": ["Our DFT code, r²SCAN single point (18 atoms, 24 k-points): 18 s on 4 vCPUs (Intel Xeon).", "Our DFT code, HSE06 single point with band energies (18 atoms, 48 k-points, bands at 1 k-point): 2.6 min on 32 vCPUs (Intel Xeon).", "Our DFT code, r²SCAN single point with band energies (18 atoms, 60 k-points, bands at 4 k-points): 10 s on 16 vCPUs (Intel Xeon).", "Our DFT code, r²SCAN DFPT Γ-point phonons, permittivity and Born charges with their ground state (18 atoms, 75 k-points, further k-points of its own for the field's response): 91 s on 16 vCPUs (AMD EPYC).", "pydefect, finite-size charge corrections, 17 runs: 2 to 4 s each on 4 vCPUs (Intel Xeon), summing to 52 s.", "Its runs, timed or not, include those on the perfect crystal, and any on an element, but not those behind its hull of competing phases."]}}